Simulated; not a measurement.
{"formula": "FeSi2", "space_group": "P4/mmm", "property": "a calculation that gave no result", "of": {"calculation": "the phonons' Boltzmann equation", "settings": {"functional": "r2SCAN", "temperature": 300, "grain": 100}}, "method": {"name": "the phonons' Boltzmann equation, for the crystal as relaxed in r²SCAN", "program": "dft"}, "notes": ["Those differ slightly, which adds to the error of any difference between the runs, and can by itself fail a check.", "The remaining notes are on the crystal's structure and ground state.", "A real form can lie above another if it is made at high pressure or temperature. DFT can also misrank two forms, as r²SCAN puts rutile above anatase, and hcp Co above bcc.", "r²SCAN puts the magnetic metals Cr, Fe and Co too low in energy beside many of their compounds, so one that has been made can seem unstable, most of all where that element is among its competing phases."], "caution": "The crystal's structure or ground state is in some doubt; see the notes after the results.", "structure": {"cell": {"a": 2.684, "c": 5.102}, "sites": [["Fe", "1a", 0, 0, 0], ["Si", "2h", 0.5, 0.5, 0.2708]], "relaxed_in": "r²SCAN", "starting_structure": "a calculated one from the Materials Project"}, "ground_state": {"method": "r²SCAN", "program": "dft", "energy_above_hull_meV_per_atom": 71, "magnetic_order": "ferromagnetic", "kind_of_order_is_decided_in_this_method": false}, "notes_on_the_results": {"notes": ["The conductivity isn't settled, since in 2 of the first 2 pairs of displaced supercells the electrons settled with other magnetic moments than the crystal's at rest. The supercells have other k-points and another smearing than the ground state, which can change a metal's moments too.", "The remaining notes are on the crystal's structure and ground state.", "The crystal lies 71 meV per atom above another structure of this formula, a measured one (COD 2106045) in space group Cmce.", "The magnetic order is undecided, since the lowest states are too close to rank with confidence. DFT often gives a metal weak moments that the real one lacks, so this one's may not be real."]}, "run_times": {"this_calculation": ["Drawing of randomly displaced supercells: 1 s on 4 vCPUs (Intel Xeon).", "r²SCAN single point, 3 runs (30 atoms, spin-polarised): from 40 s (48 k-points) to 57 s (60 k-points) on 16 vCPUs (AMD EPYC), summing to 2.4 min.", "r²SCAN single point (30 atoms, 60 k-points, spin-polarised): 2.7 min on 16 vCPUs (AMD EPYC).", "Together these used 81 vCPU-minutes."]}}